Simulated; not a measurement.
{"formula": "YbNiIn4", "space_group": "Cmcm", "property": "plasma frequency and Fermi velocity", "method": {"name": "r²SCAN", "program": "The DFT code and BoltzTraP2 26.3.1", "known_error": "In our tests on 28 metals, its plasma frequencies missed the measured ones by 13% in the median and were mostly too high, most of all in the magnets Fe and FeSn, at 1.7 and 2.6 times the measured."}, "notes": ["BoltzTraP2 interpolated the bands from 396 irreducible k-points. The sums over the Fermi surface are at 300 K, without spin–orbit coupling. The plasma frequency is Drude's, unscreened. All electrons are taken to have one mean free path λ, which isn't calculated. Correlations that make electrons heavier are left out.", "The remaining notes are on the crystal's structure and ground state.", "r²SCAN binds trivalent Yb too weakly, by about 0.6 eV for each Yb atom beyond its usual error, and divalent YbCl₂ by 0.4, in our tests against measurement. It also puts Yb's filled 4f levels too high, which narrows the gap of a compound of divalent Yb or closes it."], "caution": "The crystal's structure or ground state is in some doubt; see the notes after the results.", "values": {"plasma_frequency_eV": 4.36, "rms_fermi_velocity_1e5_m_per_s": 6.09, "resistivity_times_mean_free_path_1e-16_ohm_m2": 16.6, "lowest_plasma_frequency_eV": 3.39, "highest_plasma_frequency_eV": 5.19, "resistivity_times_mean_free_path_along_best_axis_1e-16_ohm_m2": 12.2, "resistivity_times_mean_free_path_along_worst_axis_1e-16_ohm_m2": 24.8}, "structure": {"cell": {"a": 4.386, "b": 16.55, "c": 7.24}, "sites": [["Yb", "4c", 0, 0.3759, 0.25], ["Ni", "4c", 0, 0.7263, 0.25], ["In", "4a", 0, 0, 0], ["In", "4c", 0, 0.5719, 0.25], ["In", "8f", 0, 0.1873, 0.0471]], "relaxed_in": "r²SCAN", "starting_structure": "a measured one from the Crystallography Open Database"}, "ground_state": {"method": "r²SCAN", "program": "dft", "energy_above_hull_meV_per_atom": 4, "magnetic_order": "none"}, "notes_on_the_results": {"notes": ["The plasma frequency is 5.19 eV along a, 4.31 along c and 3.39 along b, with a root mean square of 4.36. On their own k-mesh, these sums have 0.43 states per eV and atom at the Fermi level.", "The resistivity times λ is 12.2 × 10⁻¹⁶ Ω m² along a, 17.3 along c and 24.8 along b, with a harmonic mean of 16.6.", "The remaining notes are on the crystal's structure and ground state.", "Spin–orbit coupling takes the ground state's density of states at the Fermi level from 0.46 to 0.82 per eV per atom. So large a change may come from a sharp peak, and is then unreliable."]}, "run_times": {"this_property": ["r²SCAN single point with band energies, 5 runs (12 atoms, 162 k-points): from 20 s (bands at 80 k-points) to 42 s (bands at 320 k-points) on 16 vCPUs (AMD EPYC), summing to 2.6 min.", "BoltzTraP2, band interpolation and Boltzmann transport, 3 runs (12 atoms, 20 bands): from 11 s (80 irreducible k-points) to 16 s (396 irreducible k-points) on 4 vCPUs (Intel Xeon), summing to 40 s.", "Together these used 45 vCPU-minutes."]}}